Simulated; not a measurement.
{"formula": "Dy2HgO4", "space_group": "C2/m", "property": "refractive index and optical absorption", "method": {"name": "r²SCAN by independent particles, moved to HSE06's gap, without excitons, local fields, phonons or spin–orbit coupling", "program": "our DFT code", "known_error": "We have no test with 4f electrons held in the core, and in our tests on 54 other crystals with direct gaps over 1.2 eV, it missed the refractive index measured below the gap by 3% on average."}, "notes": ["If p, d or f levels of Hg form a band edge, spin–orbit coupling mixes them, which can brighten a weak or forbidden transition, though not one that parity forbids, and can shrink the spread between polarisations. The 4f electrons of Dy are held in the core, so every transition from or to them is missing, and the real crystal can absorb light below these onsets.", "The onsets share the error of HSE06's gap. In our tests on six semiconductors with 4f electrons in the core, HSE06's gap was narrower than the measured one, mostly an edge of absorption, by 0.35 eV on average and by up to 0.6.", "The remaining notes are on the crystal's structure and ground state.", "Dy is calculated as trivalent, with its 4f electrons held in the core, so their moment and levels are left out. Its PAW file is pslibrary's, regenerated with an added f projector that was set by agreement with VASP.", "The gap in r²SCAN is usually too narrow, but the 4f levels that are left out, above all Pr's and Tb's, can really lie inside a wide gap, and make the real one narrower still.", "The ground state's values with spin–orbit coupling are our DFT code's without it, plus the changes that VASP finds in r²SCAN, since our DFT code can't add it with our PAW files that hold 4f electrons in the core."], "values": {"refractive_index_at_long_wavelengths": 2.06, "electronic_permittivity": 4.26, "refractive_index_at_589_nm": 2.12, "refractive_index_at_589_nm_by_polarisation": {"along b": 2.05, "at 55° from a": 2.08, "at 23° from c": 2.21}, "birefringence_at_long_wavelengths": 0.14, "birefringence_at_589_nm": 0.155, "abbe_number": 28, "onset_of_direct_absorption_at_1_per_μm_eV": 3.91, "onset_above_band_gap_eV": 0.23, "onset_of_direct_absorption_at_10_per_μm_eV": 4.52, "direct_absorption_at_589_nm_per_μm": 0, "efficiency_of_an_ideal_solar_cell_0.5_μm_thick_by_direct_absorption_percent": 0.1}, "structure": {"cell": {"a": 13.521, "b": 3.608, "c": 10.037, "beta": 122.45}, "sites": [["Dy", "4i", 0.1189, 0, 0.4614], ["Dy", "4i", 0.3401, 0, 0.1996], ["Hg", "4i", 0.3867, 0, 0.8387], ["O", "4i", 0.0822, 0, 0.6528], ["O", "4i", 0.2672, 0, 0.3871], ["O", "4i", 0.298, 0, 0.9456], ["O", "4i", 0.4651, 0, 0.7186]], "relaxed_in": "r²SCAN", "starting_structure": "a calculated one from the Open Quantum Materials Database"}, "ground_state": {"method": "r²SCAN", "program": "our DFT code", "energy_above_hull_meV_per_atom": 0, "magnetic_order_without_4f_moments": "none"}, "notes_on_the_results": {"notes": ["Every transition is moved up by 0.99 eV, which makes the least direct gap 3.78 eV, as in HSE06. The band gap in HSE06 is 3.68 eV, and without phonons nothing is absorbed between the two.", "The transition across r²SCAN's least direct gap, at Γ, is weak: its Kane energy 2|p|²/m is 0.17 eV, as a mean over polarisations. The first transition at that point whose mean Kane energy is 1 eV or more lies 2.57 eV higher.", "Some polarisation reaches 1 per μm at 3.81 eV, and at 4.00 eV all of them do, a spread of 0.19 eV. The first polarisation lies at 28° from c and the last along b, 90° apart.", "Up to 11 eV, the mean ε₂, smoothed by 0.1 eV, has peaks of 1.7 at 5.0 eV, 6.3 at 8.6 eV and 4.6 at 9.9 eV."]}, "run_times": {"this_property": ["Our DFT code, HSE06 single point with band energies (14 atoms, 54 k-points, bands at 5 k-points): 2.6 min on 16 vCPUs (Intel Xeon).", "Our DFT code, r²SCAN single point with independent-particle optics (14 atoms, 96 k-points, 48-point k-mesh for the optics, 130 bands, k·p interpolation between the k-points): 1.8 min on 4 vCPUs (Intel Xeon).", "Our DFT code, r²SCAN single point with independent-particle optics (14 atoms, 96 k-points, 1 k-point for the optics, 43 empty bands): 43 s on 4 vCPUs (Intel Xeon).", "Together these used 51 vCPU-minutes."]}}